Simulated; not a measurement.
{"formula": "Na2Te2O5", "space_group": "C2/c", "property": "point defect", "of": {"defect": "interstitial Na"}, "method": {"name": "r²SCAN supercell at one k-point, searched from several starting structures in PBEsol, corrected for its size, and set against HSE06's band edges", "program": "VASP 6.6.1, with our DFT code for the band edges and the permittivity, and pydefect 0.10.1 for the correction"}, "notes": ["Charges from +1 to −1 were calculated, in a supercell of 72 atoms whose images lie 9.8 Å apart. There, at one mean-value k-point, away from Γ, VASP relaxed seven defect structures with PBEsol, and then, with r²SCAN, the best at each charge that the defect held. A relaxation stops, often at its first step in the second functional, once it is predicted to gain under 4 meV more in the first or 8 meV in the second, and that gain is counted. One that runs out of steps may have up to 50 meV left. The size correction (after Kumagai and Oba) uses a static permittivity of 6 to 40 by axis.", "Only its likeliest places were calculated, so a lower one may have been missed. Only the nearest neighbours are listed, so longer bonds may be left out. HSE06 often makes so wide a gap too narrow, by a few tenths of an eV or, in the widest, by over 2 eV, so levels may lie further from one edge or both than is given, and one just inside the true gap may be missed. The edges' error also passes into the formation energies of charged states, and of those with a shallow or localised carrier.", "The remaining notes are on the crystal's structure and ground state.", "The gap in r²SCAN is typically 20 to 30% too narrow, by our tests."], "caution": "Some of these results are doubtful; see the notes after them.", "structure": {"cell": {"a": 23.513, "b": 4.894, "c": 9.741, "beta": 102.63}, "sites": [["Na", "8f", 0.0511, 0.0174, 0.4111], ["Na", "8f", 0.1709, 0.0068, 0.706], ["Te", "8f", 0.06, 0.4954, 0.1779], ["Te", "8f", 0.1896, 0.4114, 0.4537], ["O", "8f", 0.046, 0.47, 0.861], ["O", "8f", 0.0523, 0.1194, 0.1549], ["O", "8f", 0.1459, 0.4958, 0.248], ["O", "8f", 0.1475, 0.0989, 0.4621], ["O", "8f", 0.2469, 0.252, 0.3654]], "relaxed_in": "r²SCAN", "starting_structure": "a measured one from the Crystallography Open Database"}, "values": {"host_band_gap_eV": 4.09, "stable_charges": [1, 0], "further_charges_may_be_stable": true, "transition_levels": [{"charges": "+1/0", "above_valence_band_eV": 2.62, "below_conduction_band_eV": 1.47, "kind": "electron localised at the defect"}], "formation_energy_with_fermi_level_at_valence_band_top_eV": {"+1": -0.63, "0": 1.99}, "formation_energy_with_fermi_level_in_mid_gap_eV": 1.42, "growth_for_these_energies": {"favours_the_defect": "most", "chemical_potentials_from_elements_at_0_K_eV": {"Na": -2.41}, "in_equilibrium_with": ["elemental Te", "solid Na₂TeO₃ from the Materials Project"]}, "opposite_growth": {"chemical_potentials_from_elements_at_0_K_eV": {"Na": -2.68}, "in_equilibrium_with": ["solid Na₂Te₄O₉ from the Materials Project", "solid NaTeO₃ (structure by analogy)"], "adds_to_formation_energy_eV": 0.27}, "unpaired_electrons": {"+1": 0, "0": 1}, "capture_of_a_carrier": {"charge_before": 0, "captures": "hole", "zero_phonon_line_eV": 2.62, "relaxation_energy_eV": 1.73, "mean_phonon_energy_meV": 39, "huang_rhys_factor": 44.8, "classical_barrier_to_nonradiative_capture_eV": 0.12, "emission_peak_if_radiative_eV": 0.89, "emission_width_at_300_K_eV": 0.76}}, "ground_state": {"method": "r²SCAN", "program": "our DFT code", "energy_above_hull_meV_per_atom": 0, "magnetic_order": "none"}, "notes_on_the_results": {"notes": ["Aligned by the mean electrostatic potential, HSE06's valence-band top lies 0.48 eV below r²SCAN's, and its conduction-band bottom 0.26 eV above r²SCAN's, whose gap is 3.35 eV with the supercell's settings. These values leave out spin–orbit coupling, which narrows the ground state's gap by 0.04 eV. Unless it is said below, a deep level stays put while those edges move, so its depth changes by that edge's shift.", "At the level (+1/0) the electron is localised on a single Te (one with 4 O neighbours). Its energy is taken from the orbital that it fills, in the distorted cell with that orbital empty, since r²SCAN would spread it out, and moves with the conduction-band bottom from r²SCAN to HSE06.", "At a charge of +1, it has 5 O at 2.15 to 2.49 Å and 1 Na at 2.62 Å, and one Na atom has moved 0.8 Å away from it. At a charge of −1, it has 5 O at 2.13 to 2.54 Å, and 2 O atoms have moved 0.7 to 0.8 Å off their sites. At a charge of 0 the defect has the localised electron. 46% of its orbital is on one Te, with 30% in all on two O nearby. The Te's 4 bonds to O, of 1.83 to 2.18 Å, lengthen by between 0.01 and 0.48 Å. The Te moves 0.25 Å relative to those neighbours. Another bond of 2.08 Å, between one O and one Te, lengthens by 0.38 Å.", "From its element at 0 K, whatever else that would form, it costs 2.41 eV less.", "At a charge of 0 the defect can capture a hole from the valence-band top, which frees 2.62 eV. The atoms then move, by 4.9 amu^½ Å in mass-weighted distance, and give 1.73 eV to phonons, so the emission peaks at 0.89 eV. Of that relaxation, 0.36 eV is the correction for the cell's size, mostly for the ions' polarisation beyond it. The motion and its forces are only those within the cell. By the forces that set off that motion, the phonons' mean energy is 39 meV, and so the Huang–Rhys factor is 45. That makes the band 0.61 eV wide at half its height in the cold, and 0.76 eV at 300 K. The two states' parabolas cross 0.12 eV up, which is the classical barrier to capture without light. Any error in HSE06's gap passes into these energies. Stiff modes rule the phonons' mean energy, so the Huang–Rhys factor is a lower bound. The hole is taken from its band's edge, though by this method it first traps itself in this crystal, by 0.44 eV, which would lower the zero-phonon line by as much. In our tests in GaN, this method's emission peaks were 0.15 to 0.9 eV too low.", "At a charge of −1 the defect has more electrons than its kind usually holds. The extra electrons may be trapped on the host's atoms beside it, and no run shows whether they would be lower if trapped far away.", "A charge more negative than 0 would be unusual for this defect, and isn't counted. By this method an electron also traps itself in the perfect crystal, by 0.99 eV, so no more than the rest of its depth binds it to the defect. Whether a charge more negative than 0 is stable isn't known, since that turns on an energy that this method can't give.", "These numbers aren't settled, and are only for information. With the Fermi level at the valence-band top, the formation energy came out at 5.76 eV at a charge of −1. Counted from the valence-band top, the runs put the level (0/−1) at 3.77 eV.", "O₂ is taken as no richer than at 1000 K and 1 bar, and all else is at 0 K. With the Fermi level less than 0.63 eV above the valence-band top its energy is below zero, so it would form until it had pushed the Fermi level back."], "on_the_method": {"known_error": "This sort of defect wasn't checked systematically, but donors' levels deeper than 0.1 eV were 0.4 eV from measured ones on average, and anion vacancies' 0.6 eV; formation energies were 0.5 eV off for Schottky and Frenkel pairs, nearly all in halides, and a like calculation of neutral oxygen vacancies was 0.8 eV off."}}, "run_times": {"this_property": ["Our DFT code, r²SCAN single point (36 atoms, 25 k-points): 34 s on 4 vCPUs (Intel Xeon Platinum 8259CL).", "Our DFT code, HSE06 single point with band energies (36 atoms, 10 k-points, bands at 4 k-points): 4.7 min on 16 vCPUs (Intel Xeon).", "Our DFT code, r²SCAN single point with band energies (36 atoms, 36 k-points, bands at 4 k-points): 36 s on 4 vCPUs (Intel Xeon 6975P-C).", "Our DFT code, r²SCAN DFPT Γ-point phonons, permittivity and Born charges with their ground state (36 atoms, 25 k-points, further k-points of its own for the field's response): 8 s on one H100 GPU.", "pydefect, finite-size charge corrections, 15 runs: 2 to 5 s each on 4 vCPUs (AMD EPYC), summing to 42 s.", "Its runs, timed or not, include those on the perfect crystal, and any on an element, but not those behind its hull of competing phases."]}}